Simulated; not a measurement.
{"series": "on bare Mo(110): WL₆ dissociates at its bond to L", "what_changes": "the ligand L", "about": "These values are gathered from the members' own records, and the series may have further members that aren't given here. A pair of members is compared in the methods that have both. The methods disagree on it if two put it in opposite orders, each by more than any stated margin, and it's otherwise too close to tell if one is within that margin. Signs are counted likewise. A percentage is null where the mean size is within the margin. Agreement between methods doesn't show that they're right.", "quantities": [{"quantity": "the saddle's energy from the gas, in eV", "methods_and_checks": ["Plane-wave PAW DFT on slabs in the DFT code, with no zero-point terms. A learned potential proposed the structures, r²SCAN+rVV10 converged them, and any other method is a single point on those. This sort of step missed our check against measurements. Against 10 barriers from the gas to the dissociation of H₂, CH₄ and NH₃ on elemental metals, derived from experiments, r²SCAN+rVV10 was off by 0.34 eV on average (55% of their mean size), and too low in 9. Of 24 differences over 0.3 eV between those cases, r²SCAN+rVV10 had the right sign in 24, and was off by 0.26 eV (35%) on average. Most of the references are for a rigid face, where ours relaxes. That of H₂ on Ru is on the way in from the gas, where ours is a later saddle. No precursor was checked. RPBE has no dispersion term, so can put a state that dispersion binds, as it does a large adsorbed molecule, far too high. The methods' agreement is therefore also counted without it."], "members": [{"member": "CO", "r²SCAN+rVV10": -5.24, "rev-vdW-DF2": -4.56, "RPBE": -1.93}, {"member": "F", "note": "Its own record lists a doubt. Its path starts with one bond already parted, for which no saddle was located.", "r²SCAN+rVV10": -2.83, "rev-vdW-DF2": -2.23, "RPBE": -0.6}], "agreement": {"margin": 0.03, "all methods but RPBE": {"on_each_member's_sign": {"agree": 2, "disagree": 0}, "on_each_pair's_order": {"agree": 1, "disagree": 0}}, "all methods": {"on_each_member's_sign": {"agree": 2, "disagree": 0}, "on_each_pair's_order": {"agree": 1, "disagree": 0}}, "rev-vdW-DF2 against r²SCAN+rVV10": {"on_each_member's_sign": {"agree": 2, "disagree": 0}, "on_each_pair's_order": {"agree": 1, "disagree": 0}, "mean_difference": 0.64, "mean_absolute_difference_as_percent_of_the_mean_size": 15.9, "mean_absolute_difference_in_changes_between_members_as_percent_of_their_mean_size": 3.3}, "RPBE against r²SCAN+rVV10": {"on_each_member's_sign": {"agree": 2, "disagree": 0}, "on_each_pair's_order": {"agree": 1, "disagree": 0}, "mean_difference": 2.77, "mean_absolute_difference_as_percent_of_the_mean_size": 68.6, "mean_absolute_difference_in_changes_between_members_as_percent_of_their_mean_size": 44.8}}}, {"quantity": "the reaction energy, in eV", "methods_and_checks": ["Plane-wave PAW DFT on slabs in the DFT code, with no zero-point terms. A learned potential proposed the structures, r²SCAN+rVV10 converged them, and any other method is a single point on those. This sort of step missed our check against measurements. Against 10 barriers from the gas to the dissociation of H₂, CH₄ and NH₃ on elemental metals, derived from experiments, r²SCAN+rVV10 was off by 0.34 eV on average (55% of their mean size), and too low in 9. Of 24 differences over 0.3 eV between those cases, r²SCAN+rVV10 had the right sign in 24, and was off by 0.26 eV (35%) on average. Most of the references are for a rigid face, where ours relaxes. That of H₂ on Ru is on the way in from the gas, where ours is a later saddle. No precursor was checked. RPBE has no dispersion term, so can put a state that dispersion binds, as it does a large adsorbed molecule, far too high. The methods' agreement is therefore also counted without it."], "members": [{"member": "CO", "r²SCAN+rVV10": -6.4, "rev-vdW-DF2": -5.62, "RPBE": -2.76}, {"member": "F", "note": "Its own record lists a doubt.", "r²SCAN+rVV10": -3.77, "rev-vdW-DF2": -3.15, "RPBE": -1.66}], "agreement": {"margin": 0.03, "all methods but RPBE": {"on_each_member's_sign": {"agree": 2, "disagree": 0}, "on_each_pair's_order": {"agree": 1, "disagree": 0}}, "all methods": {"on_each_member's_sign": {"agree": 2, "disagree": 0}, "on_each_pair's_order": {"agree": 1, "disagree": 0}}, "rev-vdW-DF2 against r²SCAN+rVV10": {"on_each_member's_sign": {"agree": 2, "disagree": 0}, "on_each_pair's_order": {"agree": 1, "disagree": 0}, "mean_difference": 0.7, "mean_absolute_difference_as_percent_of_the_mean_size": 13.8, "mean_absolute_difference_in_changes_between_members_as_percent_of_their_mean_size": 6.1}, "RPBE against r²SCAN+rVV10": {"on_each_member's_sign": {"agree": 2, "disagree": 0}, "on_each_pair's_order": {"agree": 1, "disagree": 0}, "mean_difference": 2.88, "mean_absolute_difference_as_percent_of_the_mean_size": 56.5, "mean_absolute_difference_in_changes_between_members_as_percent_of_their_mean_size": 58.2}}}]}